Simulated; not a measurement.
{"formula": "YCu2AgP2", "space_group": "P-3m1", "property": "Bader charges", "method": {"name": "r²SCAN, with Bader's analysis of the density", "program": "our DFT code", "known_error": "In our tests on over 100 crystals, our DFT code's and VASP's mean charges of an element differed by 0.01 e in the median, and by about 0.3 e at most, in perchlorates, where our DFT code's match a calculation with all the electrons."}, "notes": ["A Bader charge is not an oxidation state: in a salt it's usually smaller, and in an alloy it also counts how the atoms share the space.", "Our own script averages the atoms' charges, and gives any maximum of the density on a bond between two like atoms of a non-metal or metalloid to those atoms.", "Electrons between the atoms, as in an electride, count as an atom's unless the density has a maximum there."], "structure": {"cell": {"a": 3.962, "c": 7.245}, "sites": [["Y", "1a", 0, 0, 0], ["Cu", "2d", "1/3", "2/3", 0.2866], ["Ag", "1b", 0, 0, 0.5], ["P", "2d", "1/3", "2/3", 0.7603]], "relaxed_in": "r²SCAN", "starting_structure": "a calculated one from the Open Quantum Materials Database"}, "values": {"mean_charges_e": {"Y": 1.8, "Cu": 0.11, "Ag": 0.23, "P": -1.13}, "mean_basin_volumes_Å3": {"Y": 14.3, "Cu": 12.9, "Ag": 16.9, "P": 20.7}}, "ground_state": {"method": "r²SCAN", "program": "our DFT code", "energy_above_hull_meV_per_atom": 65, "magnetic_order": "none"}, "run_times": {"this_property": ["Our DFT code, r²SCAN single point with Bader charges (6 atoms, 1,029 k-points): 17 s on 4 vCPUs (AMD EPYC)."]}}